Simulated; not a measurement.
{"formula": "PdN2Se", "space_group": "Cmcm", "property": "plasma frequency and Fermi velocity", "method": {"name": "r²SCAN+rVV10", "program": "The DFT code and BoltzTraP2 26.3.1", "known_error": "In our tests on 28 metals, its plasma frequencies missed the measured ones by 13% in the median and were mostly too high, most of all in the magnets Fe and FeSn, at 1.7 and 2.6 times the measured."}, "caution": "Some of these results are doubtful; see the notes after them.", "structure": {"cell": {"a": 3.322, "b": 20.325, "c": 5.486}, "sites": [["Pd", "4a", 0, 0, 0], ["N", "8f", 0, 0.3044, 0.1503], ["Se", "4c", 0, 0.5619, 0.25]], "relaxed_in": "r²SCAN+rVV10", "starting_structure": "a calculated one from the Alexandria database"}, "values": {"plasma_frequency_eV": null, "rms_fermi_velocity_1e5_m_per_s": null, "resistivity_times_mean_free_path_1e-16_ohm_m2": null}, "ground_state": {"method": "r²SCAN+rVV10", "program": "dft", "energy_above_hull_meV_per_atom": 118, "magnetic_order": "none"}, "notes_on_the_results": {"notes": ["The sums over the Fermi surface are at 300 K, without spin–orbit coupling. The plasma frequency is Drude's, unscreened. All electrons are taken to have one mean free path λ, which isn't calculated. Correlations that make electrons heavier are left out. The figures below failed a check, so they are only a guide, and aren't given as values.", "The plasma frequency is 2.67 eV along c, 2.08 along a and 0.16 along b, with a root mean square of 1.95. The root-mean-square velocity is 4.71 × 10⁵ m/s. On their own k-mesh, these sums have 0.15 states per eV and atom at the Fermi level.", "The resistivity times λ is 33.7 × 10⁻¹⁶ Ω m² along c, 65.4 along a and 6100 along b, with a harmonic mean of 66.5. A product of over 999 isn't given as a value, since it is only rough, and the k-mesh's noise can make it far too low.", "These figures aren't settled: between the two densest k-meshes that were used, the lowest, the middle and the highest plasma frequency differ by 0.01, 0.08 and 0.34 eV, and their root mean square by 9%.", "A plasma frequency under 0.2 eV may be mostly the k-mesh's noise.", "These figures fail our check of the slopes at some points, where the interpolated ones are about 16% too shallow.", "The remaining notes are on the crystal's structure and ground state.", "The crystal's relaxation began in space group C2/m with 8 atoms in the primitive cell, and ended within 0.03 Å of the higher symmetry of space group Cmcm.", "The ground state's bands, in r²SCAN+rVV10, touch or overlap only slightly, and that functional can close a real gap."]}, "run_times": {"this_property": ["r²SCAN+rVV10 single point with band energies, 19 runs (8 atoms, 288 k-points): from 8 s (bands at 320 k-points) to 45 s (bands at 2,042 k-points) on 16 vCPUs (AMD EPYC), summing to 7.5 min.", "BoltzTraP2, band interpolation and Boltzmann transport, 4 runs (8 atoms, 2 bands): from 4 s (128 irreducible k-points) to 22 s (2,318 irreducible k-points) on 4 vCPUs (AMD EPYC), summing to 35 s.", "BoltzTraP2, band interpolation and Boltzmann transport, 2 runs (8 atoms, 2 bands): 2.1 min (6,620 irreducible k-points) and 12 min (14,288 irreducible k-points) on 32 vCPUs (Intel Xeon).", "Together these used 9.3 vCPU-hours."]}}